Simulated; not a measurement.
{"formula": "Ca2CoTeO6", "space_group": "P2_1/c", "property": "refractive index and optical absorption", "method": {"name": "r²SCAN+U by independent particles, moved to HSE06's gap, without excitons, local fields, phonons or spin–orbit coupling", "program": "dft", "known_error": "We have no test on magnets, and in our tests on 54 other crystals with direct gaps over 1.2 eV, it missed the refractive index measured below the gap by 3% on average."}, "notes": ["In a magnet one shift for all transitions is crude, and those within an ion's own shell, which colour many such crystals, are missing. If p, d or f levels of Te form a band edge, spin–orbit coupling mixes them, which can brighten a weak or forbidden transition, though not one that parity forbids.", "The onsets share the error of HSE06's gap. In our tests on 44 magnetic insulators of 3d metals, HSE06 missed the measured gap, mostly an edge of absorption, by 0.7 eV on average, and was usually too wide.", "The remaining notes are on the crystal's structure and ground state.", "In our tests on oxides, the gap in r²SCAN with a U missed measured ones by 0.5 eV on average, and was about as often too wide as too narrow.", "r²SCAN+U can choose the wrong magnetic order, or give one to a crystal that really has none."], "values": {"refractive_index_at_long_wavelengths": 1.95, "electronic_permittivity": 3.79, "refractive_index_at_589_nm": 1.99, "birefringence_at_long_wavelengths": 0.009, "birefringence_at_589_nm": 0.009, "abbe_number": 32, "onset_of_direct_absorption_at_1_per_μm_eV": 4.31, "onset_above_band_gap_eV": 0.7, "onset_of_direct_absorption_at_10_per_μm_eV": 4.91, "direct_absorption_at_589_nm_per_μm": 0, "efficiency_of_an_ideal_solar_cell_0.5_μm_thick_by_direct_absorption_percent": 0.0}, "structure": {"cell": {"a": 5.44, "b": 5.606, "c": 9.429, "beta": 124.88}, "sites": [["Ca", "4e", 0.2357, 0.0523, 0.7494], ["Co", "2a", 0, 0, 0], ["Te", "2d", 0.5, 0, 0.5], ["O", "4e", 0.1664, 0.1911, 0.4538], ["O", "4e", 0.2606, 0.7163, 0.4477], ["O", "4e", 0.3559, 0.0327, 0.2605]], "relaxed_in": "r²SCAN+U (U = 2.3 eV on Co)", "starting_structure": "a calculated one from the Materials Project"}, "ground_state": {"method": "r²SCAN+U", "program": "dft", "energy_above_hull_meV_per_atom": 0, "magnetic_order": "antiferromagnetic"}, "notes_on_the_results": {"notes": ["Every transition is moved up by 0.79 eV, which makes the least direct gap 3.61 eV, as in HSE06. That is also its band gap.", "The transition across r²SCAN+U's least direct gap is forbidden or nearly so: its Kane energy 2|p|²/m is under 0.01 eV. The first transition at that point whose mean Kane energy is 1 eV or more lies 1.35 eV higher.", "Direct absorption that is under 1 per μm, but can still matter in a thick piece, begins at the least direct gap of 3.61 eV.", "The polarisations' onsets lie close together: their spread, from where one reaches 1 per μm to where all do, is 0.07 eV.", "Up to 11 eV, the mean ε₂, smoothed, has peaks of 2.7 at 5.4 eV and 6.0 at 10.4 eV."]}, "run_times": {"this_property": ["HSE06 single point (40 atoms, 16 k-points, spin-polarised): 20 min on 32 vCPUs (AMD EPYC).", "r²SCAN+U single point with independent-particle optics, 2 runs (40 atoms, 96 k-points, spin-polarised): 8.3 min (1 k-point for the optics, 119 empty bands) and 2.5 h (167 empty bands) on 16 vCPUs.", "Together these used 53 vCPU-hours."]}}